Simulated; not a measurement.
{"formula": "TiVMoGa", "space_group": "F-43m", "property": "magnetic moments under pressure", "method": {"name": "r²SCAN, from cells of slightly less and more volume with the shape and atoms relaxed, at 0 K", "program": "dft", "known_error": "In our tests of r²SCAN on three strongly magnetic metals, the net moment's fall with pressure was within 12% of the measured one in two of them, but three times too small in YFe₂, and in 29 crystals whose d ln m/d ln V was 1 or more, another meta-GGA found no magnetic order in half, and typically differed by a factor of two in the rest."}, "notes": ["The remaining notes are on the crystal's structure and ground state.", "r²SCAN can give a metal moments that are too large, or that the real one lacks, and can choose the wrong order."], "values": {"log_moment_slope_with_log_volume": 4.5, "hydrostatic_bulk_modulus_GPa": 161}, "structure": {"cell": {"a": 6.194}, "sites": [["Ti", "4a", 0, 0, 0], ["V", "4b", 0.5, 0.5, 0.5], ["Mo", "4c", 0.25, 0.25, 0.25], ["Ga", "4d", 0.75, 0.75, 0.75]], "relaxed_in": "r²SCAN", "starting_structure": "a calculated one from the Alexandria database"}, "ground_state": {"method": "r²SCAN", "program": "dft", "energy_above_hull_meV_per_atom": 62, "magnetic_order": "ferrimagnetic"}, "notes_on_the_results": {"notes": ["With 2% less and more volume (steps of 0.02 in ln V), and the shape and atoms relaxed, in the same magnetic order, the pressure changes by +3.37 and −3.09 GPa, which is a bulk modulus of 161 GPa.", "The integral of the spin density's size, which is 0.63 μB per atom, changes by −9.13% when squeezed and by +8.87% when stretched, so d ln m/d ln V is 4.50. The net moment changes by −0.009 and +0.006 μB per formula unit."]}, "run_times": {"this_property": ["r²SCAN relaxation in a fixed cell, 3 runs (4 atoms, 15×15×15 k-mesh, spin-polarised, 1 step): 9 to 12 s each on 16 vCPUs (Intel Xeon), summing to 30 s."]}}